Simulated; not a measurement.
{"formula": "Au6InGa2", "space_group": "C2/c", "property": "electric field gradients and quadrupole couplings", "method": {"name": "r²SCAN", "program": "dft", "known_error": "These runs use's own PAW data, which differ from the ground state's."}, "notes": ["The gradients are for atoms at rest. Vzz is the tensor's principal value of largest size. A coupling is the size of eQVzz/h, for the isotope's tabulated quadrupole moment Q (Stone, IAEA, INDC(NDS)-0833, 2021). A site's number counts its element's sites in the structure's order.", "Spin–orbit coupling is left out, which can move the gradients at and beside Au and In. In our tests it moved some heavy elements' by next to nothing, and Bi's in Bi₂Se₃ by over half."], "caution": "Some of these results are doubtful; see the notes after them.", "structure": {"cell": {"a": 16.928, "b": 9.042, "c": 4.426, "beta": 102.13}, "sites": [["Au", "8f", 0.0697, 0.1011, 0.0435], ["Au", "8f", 0.1139, 0.3938, 0.3027], ["Au", "8f", 0.2461, 0.3945, 0.853], ["In", "4e", 0, 0.6427, 0.25], ["Ga", "8f", 0.1625, 0.1557, 0.6045]], "relaxed_in": "r²SCAN", "starting_structure": "a calculated one from the Alexandria database"}, "values": {"sites": {"Au1": {"Vzz_1e21_V_per_m2": 10.1, "asymmetry": 0.72, "Vzz_axis": "at 73° to its shortest bond (to Ga)", "isotope": "197Au", "quadrupole_coupling_size_MHz": 134, "highest_NQR_line_MHz": 72.5}, "Au2": {"Vzz_1e21_V_per_m2": 15.2, "asymmetry": 0.29, "Vzz_axis": "at 76° to its shortest bond (to Ga)", "isotope": "197Au", "quadrupole_coupling_size_MHz": 202, "highest_NQR_line_MHz": 102}, "Au3": {"Vzz_1e21_V_per_m2": 9.15, "asymmetry": 0.74, "Vzz_axis": "at 86° to its shortest bond (to Ga)", "isotope": "197Au", "quadrupole_coupling_size_MHz": 121, "highest_NQR_line_MHz": 65.7}, "In": {"Vzz_1e21_V_per_m2": 13.5, "asymmetry": 0.8, "isotope": "115In", "quadrupole_coupling_size_MHz": 252, "highest_NQR_line_MHz": 39.7}, "Ga": {"Vzz_1e21_V_per_m2": 6.78, "asymmetry": 0.67, "isotope": "69Ga", "quadrupole_coupling_size_MHz": 28.0, "highest_NQR_line_MHz": 15.0}}}, "ground_state": {"method": "r²SCAN", "program": "dft", "energy_above_hull_meV_per_atom": 28, "magnetic_order": "none"}, "notes_on_the_results": {"notes": ["By Löwdin's projections in the DFT code, Au1's d orbitals hold 9.67 electrons, and dxy + dx²−y² − (dxz + dyz)/2 − dz² is −0.03, with z along the axis of Vzz; Au2's d orbitals hold 9.69 electrons, and dxy + dx²−y² − (dxz + dyz)/2 − dz² is −0.05, with z along the axis of Vzz; Au3's d orbitals hold 9.67 electrons, and dxy + dx²−y² − (dxz + dyz)/2 − dz² is −0.05, with z along the axis of Vzz. These counts move charge from anions to cations, so they compare only between sites with like neighbours, and to about 0.03 electron. A positive imbalance makes Vzz more positive, but uneven p orbitals, which aren't counted, often outweigh it.", "The gradient at Au1, Au2 and Au3 is less sure than the known error says. Those of linear gold(I) were 11 to 38% too small, and those of square-planar gold(III) up to 1.9 mm/s off, most of all where the measured one is near zero.", "At In and Ga, a coarser mesh of k-points may change the gradient by up to a quarter, or by 0.04 × 10²¹ V/m² where it is small.", "Where the asymmetry is near 1, Vzz's sign and axis say little."]}, "run_times": {"this_property": ["r²SCAN single point with electric field gradients (18 atoms, 640 k-points): 61 s on 16 vCPUs (Intel Xeon).", "r²SCAN single point with electric field gradients on a coarser k-mesh as a check (18 atoms, 297 k-points): 2.8 min on 4 vCPUs (Intel Xeon).", "r²SCAN single point (18 atoms, 270 k-points): 71 s on 16 vCPUs (Intel Xeon).", "Together these used 46 vCPU-minutes."]}}